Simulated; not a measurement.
{"formula": "YFeAl5", "space_group": "P4/mmm", "property": "electric field gradients and quadrupole couplings", "method": {"name": "r²SCAN", "program": "dft", "known_error": "In our tests on 74 crystals, none a known magnet or with a U, 83 quadrupole couplings lay typically 10% from the measured ones, but small ones can be far off, and in four salts with nearly degenerate d orbitals Fe's Mössbauer splittings were mostly 1.6 to 3 times too large."}, "notes": ["The gradients are for atoms at rest. Vzz is the tensor's principal value of largest size. A coupling is the size of eQVzz/h, for the isotope's tabulated quadrupole moment Q (Stone, IAEA, INDC(NDS)-0833, 2021). A site's number counts its element's sites in the structure's order.", "The gradients are those of the magnetic state, whose order, uneven filling of the orbitals or slight distortion can give a site a gradient or an asymmetry that the structure's symmetry forbids. Where it makes a site's atoms differ, the largest is given. An NQR line leaves out the hyperfine field of that order, which would split it.", "The remaining notes are on the crystal's structure and ground state.", "r²SCAN puts the magnetic metals Cr, Fe and Co too low in energy beside many of their compounds, so one that has been made can seem unstable, most of all where that element is among its competing phases.", "r²SCAN can give a metal moments that are too large, or that the real one lacks, and can choose the wrong order."], "caution": "Some of these results are doubtful; see the notes after them.", "structure": {"cell": {"a": 4.223, "c": 6.867}, "sites": [["Y", "1a", 0, 0, 0], ["Fe", "1b", 0, 0, 0.5], ["Al", "1c", 0.5, 0.5, 0], ["Al", "4i", 0, 0.5, 0.3114]], "relaxed_in": "r²SCAN", "starting_structure": "a calculated one from the Alexandria database"}, "values": {"sites": {"Y": {"Vzz_1e21_V_per_m2": -1.58, "asymmetry": 0.0}, "Fe": {"Vzz_1e21_V_per_m2": 1.78, "asymmetry": 0.0}, "Al1": {"Vzz_1e21_V_per_m2": 1.94, "asymmetry": 0.0, "Vzz_axis": "along c", "isotope": "27Al", "quadrupole_coupling_size_MHz": 6.87, "highest_NQR_line_MHz": 2.06}, "Al2": {"Vzz_1e21_V_per_m2": 4.1, "asymmetry": 0.52, "Vzz_axis": "at right angles to c", "isotope": "27Al", "quadrupole_coupling_size_MHz": 14.5, "highest_NQR_line_MHz": 4.16}}}, "ground_state": {"method": "r²SCAN", "program": "dft", "energy_above_hull_meV_per_atom": 37, "magnetic_order": "antiferromagnetic"}, "notes_on_the_results": {"notes": ["By Löwdin's projections, Al1's p orbital along the axis of Vzz holds 0.66 electrons, and the two across it 0.76 each on average; Al2's p orbital along the axis of Vzz holds 0.57 electrons, and the two across it 0.80 each on average. These counts move charge from anions to cations, so they compare only between sites with like neighbours, and to about 0.03 electron. In our tests such counts followed large changes of a gradient, but not always those of about 10%.", "At Y and Fe, a coarser mesh of k-points may change the gradient by up to a quarter, or by 0.04 × 10²¹ V/m² where it is small."]}, "run_times": {"this_property": ["r²SCAN single point with electric field gradients, 2 runs (14 atoms, spin-polarised): 12 s (392 k-points) and 27 s (864 k-points) on 16 vCPUs (AMD EPYC).", "r²SCAN single point (14 atoms, 392 k-points, spin-polarised): 24 s on 16 vCPUs (AMD EPYC).", "Together these used 17 vCPU-minutes."]}}